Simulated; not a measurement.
{"formula": "Nb3Mo2Pd", "space_group": "P4/mmm", "property": "optical response and colour of a metal", "method": {"name": "r²SCAN", "program": "dft", "known_error": "In our tests on 21 metals, its reflectance near 633 nm missed the measured one by 4 percentage points in the median, but by 19 to 28 in copper, TiN and AuAl₂, and in an earlier test by 38 in VN."}, "notes": ["The spectrum is that of independent particles, without local fields or spin–orbit coupling. The free electrons' damping isn't calculated, but taken as 0.1 eV. The transitions between bands are smeared by 0.1 eV, and their lifetimes, which would smooth peaks and dips, are left out.", "A reflectance is a flat surface's at normal incidence, and the colour is that of its mirror reflection in daylight. They and ε are means over polarisations. The film is free-standing and has that mean ε, and the sunlight is AM1.5G. The sphere is far smaller than the wavelength, and a value for a range is a mean over photon energy.", "The lowest plasmon is taken as the first energy at which ε₁ rises through zero with an ε₂ under 2, or under 5 if that zero is sharp. The strongest peak of energy loss can lie far higher. Over 8 eV ε₁ often grazes zero, so the plasmon can be many eV wide, and another zero could have counted. Its energy hasn't been tested against measurement."], "values": {"unscreened_plasma_energy_of_free_electrons_eV": 4.41, "least_unscreened_plasma_energy_over_polarisations_eV": 4.29, "polarisation_of_plasmon_and_onset": "none, as they are those of the mean ε", "lowest_plasmon_eV": 11.51, "interband_onset_eV": null, "reflectance_percent": {"450 nm": 58, "550 nm": 66, "633 nm": 67, "650 nm": 68}, "permittivity_at_633_nm": {"ε1": -7.4, "ε2": 38}, "interband_ε2": {"0.5 eV": 99, "0.75 eV": 60, "1 eV": 46, "1.25 eV": 46, "1.5 eV": 45, "2 eV": 37, "3 eV": 20, "5 eV": 15}, "plasmonic_quality_−ε1/ε2_at_633_nm": 0.19, "colour_CIELAB": {"L*": 85, "a*": -1, "b*": 6, "C*": 6}, "sunlight_absorbed_by_an_opaque_piece_percent": 35, "daylight_through_a_10_nm_film_percent": 12, "width_of_hyperbolic_range_eV": 0.0, "absorption_of_a_small_sphere_in_water_um2_per_um3": {"400 to 700 nm": 10, "700 to 1350 nm": 2.9}, "mean_interband_ε2_from_800_to_2500_nm": 56}, "structure": {"cell": {"a": 3.249, "c": 9.507}, "sites": [["Nb", "1a", 0, 0, 0], ["Nb", "2g", 0, 0, 0.3259], ["Mo", "2h", 0.5, 0.5, 0.1713], ["Pd", "1d", 0.5, 0.5, 0.5]], "relaxed_in": "r²SCAN", "starting_structure": "a calculated one from the Alexandria database"}, "ground_state": {"method": "r²SCAN", "program": "dft", "energy_above_hull_meV_per_atom": 66, "magnetic_order": "none"}, "notes_on_the_results": {"notes": ["The free electrons' plasma energy is 4.41 eV (4.3 across c and 4.6 along c). The mean ε₁ first rises through zero at 0.96 eV, but with an ε₂ of 49 that is too damped to count as a plasmon. The lowest zero that is sharp, or has little loss, is the plasmon at 11.51 eV.", "The mean ε₂ of the transitions between bands is already over 1 at 0.3 eV, the lowest energy that is looked at, so no onset is given. A clear window, in which it stays under 1 just above the plasmon, is looked for only where the plasmon lies under 5 eV.", "At 633 nm, depending on the polarisation, it reflects 66% across c and 69% along c, a contrast of 2 points by the unrounded values.", "The absorption of a small sphere of it in water has no strong, clear peak between 0.5 and 5 eV, but rises to 33 μm² per μm³ by 5 eV. The sphere's plasmon needs ε₁ near −3.5 and a small ε₂.", "From 2.90 eV to 3.16 eV, ε₁ is negative for one polarisation and positive for another, and that is the widest of several such stretches. But to count as hyperbolic it has to be larger in size than ε₂ in both, and no such range is 0.05 eV wide. Within that stretch it comes nearest at 2.96 eV, where ε is −3.0 + 20i across c and 0.52 + 20i along c."]}, "run_times": {"this_property": ["r²SCAN single point with independent-particle optics (6 atoms, 588 k-points, 147-point k-mesh for the optics, 105 bands, k·p interpolation between the k-points): 55 s on 4 vCPUs (AMD EPYC)."]}}